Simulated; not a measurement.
{"material": "amorphous SiO₂/largely crystalline HfO₂ with an oxide layer of 75% Ti and 25% Dy", "family": "dipole layers between amorphous silica and largely crystalline hafnia", "design": {"dopant": "Dy", "codopant": "Ti", "share": 75}, "added_cations_1e14_per_cm2": {"Dy": 1.81, "Ti": 5.44}, "method": "Learned potentials made this structure. NEP89 quenched the two films, and PET-MAD relaxed them, and then, with every mass set to 25 u, melted the middle of the stack at 5000 K, held it at 3200 K for 4.5 ps, cooled it to 1400 K in 9 ps and then to 100 K, and relaxed it. r²SCAN in our DFT code at 500 eV (PAW, Γ point, dipole correction) then relaxed it for up to 12 steps, towards 0.12 eV/Å. Atoms tagged 0 stayed where the potentials put them, and those tagged 2 moved as one body. The undoped stacks' and crystalline oxides' values were calculated beforehand in our DFT code, with the same PAW files. A threshold shift is the vacuum step of a blank, which is the same stack with a layer of HfO₂, less this stack's. The learned potential is poor for open 4f shells, so it melted Y in place of Dy, and only the DFT relaxation tells the two apart. There Dy is trivalent, with its 4f electrons held in the core, so their levels are left out of the gap.", "check_against_measurements": "This method missed its check: for six elements, differences between mean shifts were 0.32 V off, where 0.25 was allowed and predicting no change gives 0.44. That supports a large change's direction, and not its size. The other quantities are unchecked. Measured with Dy alone, in other stacks: about −0.25 V from a 1 nm cap, of which an unknown share reached the interface (Van Elshocht et al., Journal of Vacuum Science and Technology B 27, 209, 2009). Measured with Ti alone, in other stacks: about +0.25 V for 1 nm of its oxide (Maeng et al., Applied Physics Letters 96, 082905, 2010).", "limits": "There is no silicon channel, gate metal or fixed charge, and the layer was put at the interface by hand. The potentials have no explicit long-range electrostatics. PET-MAD's energies favour large dipoles more than r²SCAN's do, so it probably exaggerates differences between layers. The slab's free faces can set its gap. The melt's height is fixed by an assumed volume for each oxide, which the added thickness mostly repeats.", "note": "This is one small glass. Its step scatters from glass to glass by 0.6 to 1.2 V, depending on the layer, so only the mean of many is a prediction. A state's shares are as our DFT code divides it among the atoms, and another division would give other shares.", "caution": "Some of these results are doubtful; see the notes after them.", "zero_of_the_shifts": "The blank only adds HfO₂ to HfO₂, which should shift nothing, yet its vacuum step lies 0.26 ± 0.05 V from that of the stack with no layer, for an unknown cause. So the zero of these shifts is unsure by about that much, and those from the blank were mostly more negative than the measured ones. This layer's mean shift is negative from the blank and positive from the stack with no layer, so the calculation doesn't show which way it moves a threshold.", "threshold_shift_of_all_cells_V": {"mean": -0.011, "standard_error": 0.064, "cells": 127, "mean_from_the_stack_with_no_layer": 0.257}, "r2SCAN": {"vacuum_step_hafnia_less_silica_eV": -2.081, "slab_gap_eV": 3.007, "highest_filled_state_shares": {"Si": 0.03, "O": 0.96, "Hf": 0.0, "Ti": 0.01, "Dy": 0.0}, "lowest_empty_state_shares": {"Si": 0.0, "O": 0.19, "Hf": 0.04, "Ti": 0.76, "Dy": 0.0}, "threshold_shift_V": 0.708, "largest_force_left_eV_per_angstrom": 0.078, "dopants": {"Dy": {"effective_coordination_number": 5.83, "oxygen_bond_angstrom": 2.331, "share_of_its_oxygens_on_Si": 0.25, "share_of_its_oxygens_on_Hf": 0.58}, "Ti": {"effective_coordination_number": 4.26, "oxygen_bond_angstrom": 1.866, "share_of_its_oxygens_on_Si": 0.68, "share_of_its_oxygens_on_Hf": 0.32}}, "Si_O_Si_bridges": 34, "oxygens_on_one_Si": 28, "O_O_bonds": 0}, "structure_from_the_learned_potentials": {"cell_angstrom": [10.5, 10.5, 29.0], "elements": "Si Si Si O Si O Si O O O O Si Si Si Si O O Si O Si Si O O Si O Si O O Si O O Si O Si O Si Si O Si Si Si O O O O O O O O Si O O O O Si O O O O O O O O O O O O O O O O O O Hf Hf O O O O O O O O O Hf O O O O O O O O Hf O O O Hf O Hf O O Hf O Hf Hf Hf O O O Hf O O Hf Hf O O Hf O O Hf Hf O O O Hf Hf O O Hf Hf O Hf O O O O Hf Hf O O Hf O O O O O Ti O Ti O O O O O O Ti Ti O O Dy Ti Ti O Dy O O", "tags": "10111100011101110101110110100110100001000111000001010100100100000101011121111211211122212221211122121122112222222211222211212111121121211212122111111111111111111111111", "positions_angstrom": [[4.717, 4.14, 13.784], [4.583, 10.281, 6.181], [3.745, 6.78, 13.746], [2.217, 9.203, 11.678], [9.63, 8.464, 14.66], [7.317, 3.634, 10.116], [7.96, 3.932, 8.566], [3.571, 0.845, 5.423], [2.392, 4.998, 7.685], [9.953, 3.674, 10.441], [0.058, 8.382, 10.633], [6.828, 7.768, 10.815], [2.43, 1.911, 5.94], [2.528, 0.248, 11.314], [0.55, 4.444, 11.334], [2.856, 0.647, 9.782], [4.439, 0.126, 7.784], [7.488, 2.862, 13.934], [9.932, 1.533, 7.439], [5.802, 2.942, 10.193], [5.625, 0.119, 11.6], [2.989, 6.819, 12.316], [4.771, 2.489, 8.961], [0.511, 2.711, 16.798], [4.554, 8.011, 14.414], [3.667, 1.329, 8.585], [3.161, 6.356, 9.754], [2.744, 3.464, 5.511], [8.448, 7.494, 6.737], [2.4, 8.482, 16.224], [1.169, 1.059, 11.708], [3.612, 7.319, 6.468], [0.421, 3.509, 12.698], [7.721, 10.218, 5.999], [0.664, 5.128, 5.819], [2.115, 6.365, 8.516], [6.062, 6.389, 8.206], [6.338, 10.445, 13.04], [2.249, 4.91, 6.06], [8.604, 1.15, 8.293], [9.87, 1.815, 5.835], [0.583, 6.37, 9.212], [8.342, 7.321, 10.274], [5.9, 6.899, 9.768], [9.361, 3.34, 5.498], [0.924, 1.578, 5.37], [7.606, 2.42, 8.108], [9.434, 7.773, 8.015], [8.337, 8.736, 5.697], [9.823, 7.445, 9.538], [4.711, 6.505, 7.346], [3.216, 4.106, 13.104], [7.852, 10.403, 7.612], [6.203, 9.318, 10.74], [9.651, 4.77, 6.241], [9.295, 4.494, 7.814], [9.06, 0.99, 9.845], [6.132, 10.405, 5.654], [3.072, 6.178, 5.411], [6.777, 7.446, 12.429], [4.128, 8.732, 5.881], [7.008, 7.414, 7.431], [8.808, 6.131, 5.907], [6.715, 4.896, 8.196], [2.352, 7.602, 7.477], [8.969, 9.866, 14.188], [8.712, 0.802, 5.256], [1.673, 2.864, 17.942], [2.51, 1.845, 7.567], [6.087, 1.506, 10.91], [4.044, 0.341, 11.969], [0.534, 5.896, 12.09], [8.696, 1.636, 23.671], [6.743, 6.727, 19.481], [6.72, 10.497, 19.538], [8.306, 6.998, 18.234], [5.018, 1.671, 20.073], [8.666, 3.387, 21.716], [2.404, 1.296, 19.738], [5.299, 0.051, 18.085], [1.012, 8.622, 23.744], [6.227, 8.6, 20.123], [4.464, 3.354, 18.095], [10.345, 4.679, 20.048], [4.82, 5.124, 22.201], [8.7, 8.629, 23.68], [8.663, 10.376, 21.724], [0.355, 8.184, 13.626], [5.94, 3.378, 21.904], [3.45, 1.629, 23.683], [8.669, 6.887, 21.715], [2.336, 5.067, 19.926], [0.696, 6.881, 21.915], [1.496, 3.34, 19.92], [8.193, 4.118, 14.619], [7.495, 4.829, 20.031], [3.452, 8.62, 23.671], [7.41, 6.878, 23.297], [10.257, 1.986, 20.083], [10.076, 5.133, 22.202], [8.453, 7.323, 14.749], [0.242, 5.858, 15.537], [7.405, 3.382, 23.297], [3.417, 6.858, 21.723], [3.342, 6.58, 19.354], [3.785, 1.5, 18.299], [10.076, 8.628, 22.214], [3.411, 10.381, 21.726], [3.412, 3.369, 21.717], [3.45, 5.116, 23.677], [10.077, 1.63, 22.209], [1.009, 1.631, 23.739], [1.007, 5.13, 23.735], [7.408, 10.38, 23.305], [9.694, 8.486, 18.317], [3.081, 5.93, 17.381], [0.688, 3.38, 21.918], [2.161, 10.376, 23.314], [6.261, 8.626, 23.728], [0.69, 10.378, 21.931], [8.966, 3.412, 19.421], [5.956, 3.519, 19.523], [6.255, 5.129, 23.726], [5.998, 3.271, 13.31], [8.697, 5.137, 23.668], [4.986, 5.113, 16.873], [1.292, 4.687, 14.12], [7.399, 2.08, 19.372], [7.192, 1.702, 15.09], [2.16, 6.872, 23.308], [1.719, 9.911, 20.052], [3.039, 8.571, 19.578], [4.82, 1.63, 22.207], [10.463, 8.773, 20.163], [6.258, 1.635, 23.73], [6.689, 4.541, 17.737], [8.238, 9.851, 18.533], [4.828, 8.624, 22.204], [9.843, 1.908, 11.444], [5.935, 10.379, 21.92], [2.654, 6.163, 14.773], [2.16, 3.376, 23.306], [5.942, 6.874, 21.906], [1.137, 3.36, 15.464], [9.664, 3.472, 17.417], [5.036, 5.764, 13.474], [0.783, 7.074, 18.075], [1.582, 6.805, 16.529], [5.194, 7.073, 18.092], [6.503, 7.401, 14.292], [0.899, 9.936, 18.216], [2.018, 4.209, 10.668], [6.508, 9.097, 15.432], [0.318, 1.153, 16.336], [6.31, 6.203, 15.676], [8.409, 2.098, 12.814], [1.128, 7.833, 12.003], [7.3, 0.001, 14.511], [4.884, 4.116, 10.896], [4.538, 3.949, 15.371], [8.495, 5.416, 16.226], [1.352, 10.14, 16.523], [3.444, 5.18, 11.134], [10.264, 8.735, 16.174], [4.576, 8.94, 16.648], [4.991, 5.397, 20.025], [3.062, 0.378, 16.746]]}, "structure_after_r2SCAN": {"cell_angstrom": [10.5, 10.5, 29.0], "elements": "Si Si Si O Si O Si O O O O Si Si Si Si O O Si O Si Si O O Si O Si O O Si O O Si O Si O Si Si O Si Si Si O O O O O O O O Si O O O O Si O O O O O O O O O O O O O O O O O O Hf Hf O O O O O O O O O Hf O O O O O O O O Hf O O O Hf O Hf O O Hf O Hf Hf Hf O O O Hf O O Hf Hf O O Hf O O Hf Hf O O O Hf Hf O O Hf Hf O Hf O O O O Hf Hf O O Hf O O O O O Ti O Ti O O O O O O Ti Ti O O Dy Ti Ti O Dy O O", "tags": "10111100011101110101110110100110100001000111000001010100100100000101011121111211211122212221211122121122112222222211222211212111121121211212122111111111111111111111111", "positions_angstrom": [[5.079, 3.927, 13.632], [4.583, 10.281, 6.181], [4.158, 6.555, 13.684], [2.532, 8.962, 11.384], [10.022, 8.281, 14.509], [7.416, 3.614, 10.117], [7.96, 3.932, 8.566], [3.571, 0.845, 5.423], [2.392, 4.998, 7.685], [10.178, 3.467, 10.371], [0.172, 8.22, 10.645], [6.914, 7.714, 10.77], [2.43, 1.911, 5.94], [2.692, 0.07, 11.278], [0.835, 4.188, 11.212], [2.899, 0.653, 9.798], [4.439, 0.126, 7.784], [7.779, 2.634, 13.865], [9.932, 1.533, 7.439], [5.897, 2.89, 10.132], [5.766, 0.054, 11.553], [3.388, 6.679, 12.278], [4.771, 2.489, 8.961], [1.203, 2.364, 16.615], [4.947, 7.758, 14.406], [3.667, 1.329, 8.585], [3.089, 6.384, 9.801], [2.744, 3.464, 5.511], [8.448, 7.494, 6.737], [2.83, 8.072, 16.144], [1.301, 0.734, 11.785], [3.612, 7.319, 6.468], [0.712, 3.275, 12.59], [7.721, 10.218, 5.999], [0.664, 5.128, 5.819], [2.115, 6.365, 8.516], [6.062, 6.389, 8.206], [6.533, 10.387, 12.968], [2.249, 4.91, 6.06], [8.604, 1.15, 8.293], [9.87, 1.815, 5.835], [0.574, 6.286, 9.137], [8.403, 7.24, 10.237], [5.921, 6.858, 9.778], [9.361, 3.34, 5.498], [0.924, 1.578, 5.37], [7.606, 2.42, 8.108], [9.434, 7.773, 8.015], [8.337, 8.736, 5.697], [9.87, 7.38, 9.508], [4.711, 6.505, 7.346], [3.568, 3.899, 12.969], [7.852, 10.403, 7.612], [6.317, 9.259, 10.688], [9.651, 4.77, 6.241], [9.295, 4.494, 7.814], [9.101, 0.905, 9.82], [6.132, 10.405, 5.654], [3.072, 6.178, 5.411], [6.973, 7.402, 12.382], [4.128, 8.732, 5.881], [7.008, 7.414, 7.431], [8.808, 6.131, 5.907], [6.715, 4.896, 8.196], [2.352, 7.602, 7.477], [9.282, 9.633, 14.002], [8.712, 0.802, 5.256], [2.377, 2.453, 17.758], [2.51, 1.845, 7.567], [6.165, 1.439, 10.82], [4.186, 0.223, 11.961], [0.995, 5.65, 11.95], [9.528, 1.17, 23.5], [7.434, 6.257, 19.332], [7.306, 10.078, 19.398], [8.865, 6.683, 18.031], [5.78, 1.222, 19.886], [9.498, 2.92, 21.545], [3.177, 0.869, 19.56], [5.928, -0.422, 17.917], [1.844, 8.156, 23.573], [6.809, 8.146, 19.977], [5.182, 2.912, 17.908], [11.141, 4.192, 19.887], [5.652, 4.658, 22.03], [9.532, 8.162, 23.509], [9.495, 9.909, 21.553], [0.765, 7.99, 13.488], [6.772, 2.911, 21.733], [4.282, 1.162, 23.512], [9.501, 6.42, 21.544], [3.125, 4.625, 19.756], [1.528, 6.414, 21.744], [2.295, 2.902, 19.741], [8.504, 3.89, 14.52], [8.292, 4.355, 19.802], [4.284, 8.153, 23.5], [8.242, 6.411, 23.126], [11.066, 1.485, 19.928], [10.908, 4.666, 22.031], [8.892, 7.086, 14.606], [0.685, 5.528, 15.388], [8.237, 2.915, 23.126], [4.249, 6.391, 21.552], [4.11, 6.186, 19.288], [4.503, 1.061, 18.09], [10.908, 8.161, 22.042], [4.243, 9.915, 21.555], [4.244, 2.902, 21.546], [4.282, 4.649, 23.506], [10.909, 1.163, 22.038], [1.841, 1.164, 23.568], [1.839, 4.664, 23.564], [8.24, 9.913, 23.134], [10.282, 8.163, 18.135], [3.68, 5.622, 17.286], [1.52, 2.913, 21.747], [2.993, 9.909, 23.143], [7.093, 8.159, 23.557], [1.522, 9.911, 21.76], [9.75, 2.92, 19.27], [6.721, 3.083, 19.297], [7.087, 4.662, 23.555], [6.341, 3.046, 13.141], [9.529, 4.67, 23.496], [5.538, 4.739, 16.74], [1.705, 4.419, 13.963], [8.144, 1.637, 19.189], [7.475, 1.488, 15.034], [2.992, 6.405, 23.136], [2.347, 9.529, 19.798], [3.61, 8.149, 19.281], [5.652, 1.163, 22.035], [11.152, 8.347, 19.98], [7.09, 1.168, 23.559], [7.307, 4.247, 17.568], [8.832, 9.485, 18.409], [5.66, 8.157, 22.033], [10.06, 1.695, 11.383], [6.767, 9.912, 21.749], [3.086, 5.854, 14.67], [2.992, 2.909, 23.134], [6.774, 6.408, 21.735], [1.799, 3.098, 15.318], [10.353, 3.049, 17.274], [5.437, 5.539, 13.404], [1.161, 6.63, 17.862], [2.111, 6.363, 16.424], [5.812, 6.622, 18.042], [6.934, 7.186, 14.222], [1.429, 9.628, 18.032], [2.288, 3.934, 10.518], [6.933, 8.855, 15.292], [1.008, 0.836, 16.068], [6.75, 5.975, 15.608], [8.684, 1.817, 12.782], [1.445, 7.629, 11.825], [7.621, -0.187, 14.359], [5.072, 4.138, 10.824], [4.966, 3.674, 15.22], [8.996, 5.191, 16.095], [1.919, 9.778, 16.329], [3.572, 5.084, 11.042], [10.675, 8.548, 16.008], [5.046, 8.456, 16.599], [5.759, 4.904, 19.9], [3.674, -0.088, 16.621]]}, "notes_on_the_results": {"known_limit": "Where our DFT code holds a lanthanide's 4f shell in the core, it uses pslibrary's PAW files with an added f projector. That projector was set by agreement with VASP, so a repeat in VASP isn't wholly independent. "}, "run_times": ["melt and quench of 2 cells with the learned potential PET-MAD, 64 runs (167 atoms): 2,048 to 5,146 s each on 4 vCPUs (AMD EPYC, Intel Xeon).", "r²SCAN relaxation in our DFT code, 127 runs (167 atoms): 100 to 1,174 s each on 16 vCPUs (AMD EPYC, Intel Xeon).", "HSE06 single point in our DFT code, 4 runs (167 atoms): 507 to 1,115 s each on 16 vCPUs (AMD EPYC, Intel Xeon)."]}